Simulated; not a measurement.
{"formula": "HfZn2", "space_group": "P-62m", "property": "relaxed structure and formation energy", "method": {"name": "r²SCAN", "program": "dft", "known_error": "On alloys and other crystals with few anions or none in our tests, it missed measured formation enthalpies by 0.05 eV per atom and volumes by 1.5% on average. Its competing phases and elements may have used any of our builds. Put on one zero, their energies agreed within 0.13 meV per atom in nine of ten, but about one magnetic run in fifty ended in another state."}, "notes": ["A learned potential took the relaxation's first steps, and DFT finished it. No distortion of lower symmetry was looked for, except any that an order of spins or orbitals brings, so the crystal may be unstable against one.", "The values with spin–orbit coupling rest on a further run, with no atom moved. All the others leave it out.", "The hull is built from a list of measured and predicted phases of these elements, in the same method. Most of those were relaxed by a learned potential and then loosely by DFT, which in a few left the potential's cell as it was.", "In our tests the cohesive energies of 22 transition metals missed by 0.4 eV per atom on average, and a compound carries its elements' errors in proportion.", "The states at the Fermi level are averaged over about 0.1 eV.", "A label such as Zn1 counts that element's sites, in the structure's order.", "The formation energy is relative to hcp Hf and hcp Zn."], "structure": {"cell": {"a": 6.482, "c": 4.038}, "sites": [["Hf", "3f", 0.4366, 0, 0], ["Zn", "1a", 0, 0, 0], ["Zn", "2d", "1/3", "2/3", 0.5], ["Zn", "3g", 0.7592, 0, 0.5]], "relaxed_in": "r²SCAN", "before_relaxation": {"source": "a calculated one from the Alexandria database", "space_group": "P-62m", "cell": {"a": 6.542, "c": 4.075}, "sites": [["Hf", "3f", 0.4362, 0, 0], ["Zn", "1a", 0, 0, 0], ["Zn", "2d", "1/3", "2/3", 0.5], ["Zn", "3g", 0.7579, 0, 0.5]]}}, "values": {"formation_energy_eV_per_atom": -0.293, "energy_above_hull_meV_per_atom": 0, "cohesive_energy_eV_per_atom": 3.39, "band_gap_eV": 0.0, "states_at_fermi_level_per_eV_per_atom": 0.17, "unenhanced_sommerfeld_coefficient_mJ_per_K2_per_mol_of_atoms": 0.4, "density_g_per_cm3": 10.49, "volume_Å3_per_atom": 16.32, "magnetic_order": "none", "formation_energy_with_spin_orbit_eV_per_atom": -0.292, "band_gap_with_spin_orbit_eV": 0.0, "states_at_fermi_level_with_spin_orbit_per_eV_per_atom": 0.17, "dimensions_of_bonding": 3, "is_polar": false, "nearest_neighbours_Å": {"Zn–Zn": 2.51, "Hf–Zn": 2.78}, "neighbours": {"Hf": "11 Zn at 2.78 to 3.18 Å and 4 Hf at 3.32 Å", "Zn1": "6 Zn at 2.55 Å and 3 Hf at 2.83 Å", "Zn2": "3 Zn at 2.51 Å and 6 Hf at 2.78 Å", "Zn3": "6 Zn (2 at 2.51, 2 at 2.55 and 2 at 2.70 Å) and 6 Hf (2 at 2.91 and 4 at 3.18 Å)"}, "lowest_mixture_of_other_formulas": [{"formula": "HfZn3", "space_group": "P6_3/mmc", "share_of_atoms": 0.606, "formation_energy_eV_per_atom": -0.234, "structure_is_from": "the Materials Project"}, {"formula": "Hf6Zn7", "space_group": "R-3m", "share_of_atoms": 0.394, "formation_energy_eV_per_atom": -0.256, "structure_is_from": "OQMD"}], "energy_above_that_mixture_meV_per_atom": -50}, "measured": ["Measured on HfZn2 (cubic Laves, MgCu2 type, Fd-3m): Sommerfeld coefficient 6.6 mJ/(K²·mol of atoms) (zero magnetic field, low-temperature heat capacity).", "Measured on HfZn2 (cubic Laves, MgCu2 type, Fd-3m): band gap 0 eV (a metal, no gap).", "Measured on HfZn2 (Fd-3m): volume 16.34 Å³/atom (diffraction)."], "notes_on_the_results": {"notes": ["Another structure of this formula, a measured one (COD 7221109) in space group Fd-3m, lies 5 meV per atom above the crystal, which counts as a tie, and has nearly the same volume.", "No lower state came from starting with parallel spins.", "It has no gap, as the valence and conduction bands overlap, by at least 0.49 eV.", "With spin–orbit coupling it has no gap, as the valence and conduction bands overlap by at least 0.48 eV. Without it there is none, as they overlap by at least 0.49 eV. The two overlaps come from different k-points, so a change in them needn't all be the coupling's."]}, "run_times": {"relaxation_and_ground_state": ["The learned potential PET-MAD, first guess at the structure, which DFT may not use (9 atoms): 10 s on 4 vCPUs (Intel Xeon).", "r²SCAN single point, 5 runs (9 atoms): from 14 s (96 k-points, spin-polarised) to 19 s (768 k-points) on 4 vCPUs, summing to 82 s.", "r²SCAN relaxation (9 atoms, 324 k-points, 5 steps): 21 s on 4 vCPUs (AMD EPYC).", "r²SCAN single point with band energies, 3 runs (9 atoms, 360 k-points): from 14 s (bands at 25 k-points) to 44 s (bands at 134 k-points) on 4 vCPUs, summing to 72 s.", "r²SCAN single point with band energies (9 atoms, 360 k-points, bands at 410 k-points): 25 s on 16 vCPUs (AMD EPYC).", "r²SCAN single point with density of states (9 atoms, 175 k-points, 1,400-point k-mesh for the density of states): 21 s on 4 vCPUs (AMD EPYC).", "r²SCAN+SOC single point with density of states (9 atoms, 175 k-points, 1,400-point k-mesh for the density of states): 24 s on 16 vCPUs (AMD EPYC).", "r²SCAN+SOC single point with band energies (9 atoms, 175 k-points, bands at 11 k-points): 12 s on 16 vCPUs (AMD EPYC).", "Together these used 30 vCPU-minutes."]}}